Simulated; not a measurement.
{"formula": "YZnAsS", "space_group": "R-3m", "property": "refractive index and optical absorption", "method": {"name": "r²SCAN by independent particles, moved to HSE06's gap, without excitons, local fields, phonons or spin–orbit coupling", "program": "dft", "known_error": "In our tests on 54 crystals with direct gaps over 1.2 eV, it missed the refractive index measured below the gap by 3% on average, while Abbe numbers were about a quarter too high, and absorption near the edge was often only half the measured."}, "caution": "Some of these results are doubtful; see the notes after them.", "values": {"refractive_index_at_long_wavelengths": 3.13, "electronic_permittivity": 9.77, "refractive_index_at_589_nm": 3.65, "refractive_index_at_589_nm_by_polarisation": {"across c": 3.76, "along c": 3.43}, "birefringence_at_long_wavelengths": 0.165, "birefringence_at_589_nm": 0.335, "abbe_number": null, "onset_of_direct_absorption_at_1_per_μm_eV": 1.89, "onset_above_band_gap_eV": 0.94, "onset_of_direct_absorption_at_10_per_μm_eV": 2.46, "direct_absorption_at_589_nm_per_μm": 5.3, "efficiency_of_an_ideal_solar_cell_0.5_μm_thick_by_direct_absorption_percent": 12.2}, "structure": {"cell": {"a": 4.253, "c": 33.678}, "sites": [["Y", "6c", 0, 0, 0.1078], ["Zn", "6c", 0, 0, 0.3061], ["As", "6c", 0, 0, 0.3825], ["S", "6c", 0, 0, 0.1978]], "relaxed_in": "r²SCAN", "starting_structure": "a calculated one from the Alexandria database"}, "ground_state": {"method": "r²SCAN", "program": "dft", "energy_above_hull_meV_per_atom": 72, "magnetic_order": "none"}, "notes_on_the_results": {"notes": ["Every transition is moved up by 0.41 eV, which makes the least direct gap 0.98 eV, as in HSE06. The band gap in HSE06 is 0.95 eV, and without phonons nothing is absorbed between the two.", "The transition across r²SCAN's least direct gap, at Γ, is forbidden or nearly so: its Kane energy 2|p|²/m is under 0.01 eV. The first transition at that point whose mean Kane energy is 1 eV or more lies 1.02 eV higher.", "Direct absorption that is under 1 per μm, but can still matter in a thick piece, begins at the least direct gap of 0.98 eV.", "Some polarisation reaches 1 per μm at 1.88 eV, and at 2.29 eV all of them do, a spread of 0.41 eV. By axis, it is first reached at 1.88 eV across c and 2.29 eV along c.", "Up to 8 eV, the mean ε₂, smoothed by 0.1 eV, has a peak of 16 at 3.5 eV.", "Light of 589 nm lies above the direct gap, so the index there is the real part of a complex one, which we haven't tested and which can change fast with the wavelength. The mean index rises by 0.2293 from 656 to 486 nm, for an Abbe number of 11.6, which doesn't count, since the crystal absorbs at or near those wavelengths.", "Sunlight (AM1.5G) offers 51.2 mA/cm² above the band gap of 0.95 eV, of which a film 500 nm thick on a mirror, with no reflection at its front, absorbs 20.9. With only the radiative loss of a perfect absorber with that gap, a film's efficiency would be 12.2%.", "The onsets share the error of HSE06's gap. In our tests on 27 semiconductors to which it gave under 1 eV, HSE06 missed the measured gap by 0.2 eV on average.", "The remaining notes are on the crystal's structure and ground state.", "At its size, the gap in r²SCAN is typically 20 to 40% too narrow, by our tests, and can be under half the real one."]}, "run_times": {"this_property": ["HSE06 single point with band energies (8 atoms, 100 k-points, bands at 1 k-point): 25 s on 16 vCPUs (AMD EPYC).", "r²SCAN single point with independent-particle optics, 2 runs (8 atoms, 242 k-points): 14 s (1 k-point for the optics, 23 empty bands) and 4.8 min (44 empty bands, k·p interpolation between the k-points) on 4 vCPUs (AMD EPYC).", "Together these used 27 vCPU-minutes."]}}